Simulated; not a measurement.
{"formula": "Pb3O2(CO3)", "space_group": "Pnma", "property": "band gap", "method": {"name": "HSE06, without phonons or spin–orbit coupling, but for the values that name the coupling", "program": "dft", "known_error": "In our tests on 56 compounds of Tl, Pb or Bi, HSE06 without spin–orbit coupling missed the measured gap by 0.5 eV on average, and was usually too wide."}, "notes": ["HSE06's band edges were sought on its k-mesh, at points where the ground state's bands lie at or near their edges, and where its own levels pointed to a narrower gap. So a place that symmetry doesn't fix is usually taken from those bands, and is only rough.", "The change that spin–orbit coupling makes to the gap is from HSE06 made self-consistent with it.", "HSE06's band edges weren't searched for again with the coupling, so its gap with that may really be narrower.", "In our tests on 16 gaps under 4 eV, HSE06 with the coupling was 0.2 eV narrower than measured on average, and it can be 1 eV narrower in an ionic crystal.", "Coordinates of k are in the reciprocal axes of the conventional cell."], "caution": "The crystal's structure or ground state is in some doubt; see the notes after the results.", "values": {"band_gap_eV": 3.52, "gap_type": "indirect", "valence_top_at": "near k = (0, 0.5, 0.17)", "conduction_bottom_at": "near k = (0, 0, 0.33)", "least_direct_gap_eV": 3.57, "least_direct_gap_at": "near k = (0, 0, 0.31)", "band_gap_with_spin_orbit_eV": 3.35, "least_direct_gap_with_spin_orbit_eV": 3.45}, "structure": {"cell": {"a": 22.037, "b": 9.07, "c": 5.716}, "sites": [["Pb", "4c", 0.072, 0.25, 0.2079], ["Pb", "4c", 0.1857, 0.25, 0.7056], ["Pb", "8d", 0.0689, 0.5237, 0.709], ["Pb", "8d", 0.1753, 0.5492, 0.2072], ["C", "4c", 0.2949, 0.25, 0.2044], ["C", "4c", 0.4654, 0.25, 0.7327], ["O", "4c", 0.0221, 0.25, 0.7041], ["O", "4c", 0.3546, 0.25, 0.1983], ["O", "8d", 0.0617, 0.626, 0.202], ["O", "8d", 0.1291, 0.0978, 0.9547], ["O", "8d", 0.1288, 0.0984, 0.4579], ["O", "8d", 0.2329, 0.6256, 0.707]], "relaxed_in": "r²SCAN+rVV10", "starting_structure": "a measured one from the Crystallography Open Database"}, "ground_state": {"method": "r²SCAN+rVV10", "program": "dft", "energy_above_hull_meV_per_atom": 9, "band_gap_eV": 2.85, "band_gap_with_spin_orbit_eV": 2.72, "magnetic_order": "none"}, "notes_on_the_results": {"notes": ["The remaining notes are on the crystal's structure and ground state.", "The ground state's band edges weren't searched for again with spin–orbit coupling, so its gap with that may be too wide."]}, "run_times": {"this_property": ["HSE06 single point with band energies, 2 runs (72 atoms, 6 k-points): 54 s (bands at 2 k-points) and 85 s (bands at 8 k-points) on 32 vCPUs (AMD EPYC).", "HSE06+SOC single point with band energies (72 atoms, 6 k-points, bands at 2 k-points): 8.5 min on 32 vCPUs (AMD EPYC).", "Together these used 5.8 vCPU-hours."]}}